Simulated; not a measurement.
{"formula": "Ba2Bi2O7", "space_group": "Imma", "property": "electric field gradients and quadrupole couplings", "method": {"name": "r²SCAN", "program": "dft", "known_error": "In our tests on 74 crystals, 83 quadrupole couplings of various elements lay typically 10% from the measured ones, and within 25% four times in five, though small ones can be far off."}, "notes": ["The gradients are for atoms at rest. Vzz is the tensor's principal value of largest size. A coupling is the size of eQVzz/h, for the isotope's tabulated quadrupole moment Q (Stone, IAEA, INDC(NDS)-0833, 2021, and for Bi arXiv:2503.19488). A site's number counts its element's sites in the structure's order. The gradients are calculated with harder PAW data than usual, which can change the gradients at elements other than Bi by about a tenth.", "Spin–orbit coupling is left out, which can move the gradients at and beside Bi. In our tests it moved some heavy elements' by next to nothing, and Bi's in Bi₂Se₃ by over half.", "The remaining notes are on the crystal's structure and ground state.", "The ground state's two gaps alone don't show whether spin–orbit coupling has inverted the bands."], "structure": {"cell": {"a": 8.012, "b": 11.04, "c": 8.174}, "sites": [["Ba", "4a", 0, 0, 0], ["Ba", "4c", 0.25, 0.25, 0.25], ["Bi", "4b", 0, 0, 0.5], ["Bi", "4d", 0.25, 0.25, 0.75], ["O", "4e", 0, 0.25, 0.8511], ["O", "8h", 0, 0.0916, 0.2851], ["O", "16j", 0.204, 0.1192, 0.5674]], "relaxed_in": "r²SCAN", "starting_structure": "a guess, made by putting other elements into another crystal's structure, and relaxing or resizing it with learned potentials"}, "values": {"sites": {"Ba1": {"Vzz_1e21_V_per_m2": 13.0, "asymmetry": 0.41, "isotope": "137Ba", "quadrupole_coupling_size_MHz": 74.3, "highest_NQR_line_MHz": 38.2}, "Ba2": {"Vzz_1e21_V_per_m2": 19.9, "asymmetry": 0.42, "isotope": "137Ba", "quadrupole_coupling_size_MHz": 114, "highest_NQR_line_MHz": 58.4}, "Bi1": {"Vzz_1e21_V_per_m2": -45.0, "asymmetry": 0.13, "Vzz_axis": "towards a neighbouring O", "isotope": "209Bi", "quadrupole_coupling_size_MHz": 460, "highest_NQR_line_MHz": 76.5}, "Bi2": {"Vzz_1e21_V_per_m2": 14.5, "asymmetry": 0.3, "Vzz_axis": "towards a neighbouring O", "isotope": "209Bi", "quadrupole_coupling_size_MHz": 148, "highest_NQR_line_MHz": 24.6}, "O1": {"Vzz_1e21_V_per_m2": 11.4, "asymmetry": 0.59, "isotope": "17O", "quadrupole_coupling_size_MHz": 7.08, "highest_NQR_line_MHz": 2.01}, "O2": {"Vzz_1e21_V_per_m2": 14.3, "asymmetry": 0.06, "isotope": "17O", "quadrupole_coupling_size_MHz": 8.87, "highest_NQR_line_MHz": 2.66}, "O3": {"Vzz_1e21_V_per_m2": 12.1, "asymmetry": 0.65, "isotope": "17O", "quadrupole_coupling_size_MHz": 7.47, "highest_NQR_line_MHz": 2.09}}}, "ground_state": {"method": "r²SCAN", "program": "dft", "energy_above_hull_meV_per_atom": 0, "magnetic_order": "none"}, "notes_on_the_results": {"notes": ["By Löwdin's projections, Bi1's p orbital along the axis of Vzz holds 0.56 electrons, and the two across it 0.55 each on average; Bi2's p orbital along the axis of Vzz holds 0.55 electrons, and the two across it 0.56 each on average. These counts move charge from anions to cations, so they compare only between sites with like neighbours, and to about 0.03 electron. So small an imbalance says little about the gradient.", "The remaining notes are on the crystal's structure and ground state.", "At its size, the gap in r²SCAN is typically 20 to 40% too narrow, by our tests, and can be under half the real one."]}, "run_times": {"this_property": ["r²SCAN single point with electric field gradients (22 atoms, 5×5×5 k-mesh, 800 eV cutoff): 11 s on 16 vCPUs (AMD EPYC).", "r²SCAN single point (22 atoms, 5×5×5 k-mesh): 6 s on 16 vCPUs (AMD EPYC).", "Together these used 4.5 vCPU-minutes."]}}